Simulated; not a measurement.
{"material": "amorphous Hf₀.₇B₀.₃O₁.₅₉N₀.₁₈ on GaN", "family": "amorphous insulators on GaN and silicon carbide", "design": {"channel": "GaN", "host": "Hf", "guest": "B", "share": 0.3, "nitrogen": 0.1}, "what": "one cell of amorphous Hf₀.₇B₀.₃O₁.₅₉N₀.₁₈", "formula": "Hf28B12N8O62", "method": "Quenched from the melt with the learned potential PET-MAD, which also gave the vibrations, and relaxed with its cell in r²SCAN (our DFT code). The gap with vibrations is from one snapshot, so its difference from the gap at rest is noisy. A gap is at Γ. It passes over one filled level for every 20 anions, and up to as many empty ones that are spread over fewer than ten atoms. The optical permittivity is from r²SCAN in VASP.", "check_against_measurements": {"summary": "Barriers for holes were compared with 18 photoemission values from three groups, mostly of simple oxides on GaN. A change of insulator within one group's values was 0.63 eV off, against 1.03 eV for predicting no change, but among the metal oxides alone it was hardly better than predicting no change. Barriers for electrons failed the same check (1.6 eV off, no better than no change), and oxynitrides, the interface's own dipole and the other properties are unchecked.", "properties": {"barrier for holes": {"bar": "missed, with an error in a change of 0.63 eV, where 0.5 was allowed and predicting no change gives 1.03", "least_change_taken_as_resolved": "0.65 eV"}}, "failed": {"barrier for electrons": "an error in a change of 1.63 eV, against a bar of 0.50 and 1.60 for predicting no change"}}, "known_limit": "Against 12 measured cases on GaN and SiC, ten of this method's conduction edges were within about 0.8 eV, as often high as low. MgO's was about 3 eV too low, and that of an oxide of Al and Ti 1.5 eV too high. So a change in the barrier for electrons between insulators was no better than predicting none.", "caveats": ["By our own rule, a cell is partly crystallised if its cations' strongest Bragg peak is over half a perfect crystal's. Glassy ones have 0.15 to 0.4 of it, and some lie between.", "The hybrid's gaps of these glasses can miss those of real films by about 2 eV either way. Silica's is 9.9 eV against a measured 8.9 (Afanas'ev and Stesmans, 2000), and MgO's barriers on GaN are 2.3 eV for holes and 0.1 for electrons, against a measured 1.2 and 2.8 (Supardan and colleagues, 2019)."], "quench_ps": 13.8, "partly_crystallised": false, "density_g_cm3": 7.625, "optical_permittivity_zz": 3.881, "gap_ev": {"r2scan": 3.961, "hse06": 4.912, "dielectric_dependent_pbe0": 5.736, "dielectric_dependent_pbe0_with_vibrations": 5.636}, "cations": {"B": {"anions_around": 2.917, "median_bond_angstrom": 1.376}, "Hf": {"anions_around": 6.357, "median_bond_angstrom": 2.127}}, "largest_force_left_ev_angstrom": 0.045, "structure_from_learned_potential": {"lattice_angstrom": [[11.125, 0.0, 0.0], [0.0, 11.125, 0.0], [0.0, 0.0, 11.125]], "sites_fractional": [["O", 0.4919, 0.7235, 0.4864], ["O", 0.8863, 0.8402, 0.9588], ["O", 0.0748, 0.144, 0.1778], ["O", 0.0842, 0.1383, 0.4452], ["O", 0.9588, 0.7843, 0.6397], ["B", 0.2454, 0.8577, 0.2109], ["O", 0.5677, 0.4783, 0.416], ["O", 0.1171, 0.7716, 0.9241], ["O", 0.8645, 0.1956, 0.0394], ["Hf", 0.7294, 0.9595, 0.2637], ["N", 0.9534, 0.8531, 0.4038], ["B", 0.4861, 0.8143, 0.571], ["O", 0.9015, 0.9839, 0.188], ["O", 0.7427, 0.9131, 0.7167], ["Hf", 0.861, 0.0038, 0.0135], ["O", 0.0933, 0.6452, 0.3792], ["B", 0.7984, 0.163, 0.3249], ["Hf", 0.9782, 0.2986, 0.1529], ["Hf", 0.6462, 0.7116, 0.0981], ["Hf", 0.1808, 0.2128, 0.7784], ["Hf", 0.9241, 0.1945, 0.5318], ["O", 0.6998, 0.1516, 0.2525], ["O", 0.6914, 0.9746, 0.0748], ["Hf", 0.4031, 0.0908, 0.6155], ["O", 0.5297, 0.1991, 0.563], ["O", 0.0307, 0.2588, 0.6655], ["O", 0.2006, 0.2859, 0.3478], ["O", 0.5908, 0.1918, 0.0135], ["O", 0.7664, 0.281, 0.5825], ["O", 0.396, 0.811, 0.8984], ["O", 0.0055, 0.5821, 0.6534], ["Hf", 0.3969, 0.6247, 0.7151], ["O", 0.3839, 0.3582, 0.9676], ["O", 0.5377, 0.9922, 0.2783], ["N", 0.5135, 0.577, 0.0784], ["O", 0.1656, 0.8887, 0.5302], ["Hf", 0.8205, 0.8889, 0.5289], ["Hf", 0.9654, 0.6818, 0.9732], ["Hf", 0.6867, 0.7302, 0.7639], ["O", 0.895, 0.4386, 0.076], ["Hf", 0.7443, 0.2613, 0.9071], ["O", 0.8484, 0.3669, 0.8121], ["O", 0.4516, 0.9237, 0.5294], ["O", 0.359, 0.228, 0.7318], ["O", 0.3568, 0.5699, 0.8828], ["Hf", 0.5174, 0.9281, 0.9515], ["O", 0.0886, 0.9747, 0.0005], ["Hf", 0.5713, 0.3548, 0.6324], ["Hf", 0.0111, 0.4219, 0.7724], ["O", 0.258, 0.153, 0.9318], ["O", 0.2402, 0.8432, 0.0805], ["N", 0.1894, 0.9584, 0.2552], ["O", 0.0563, 0.5382, 0.9046], ["Hf", 0.2105, 0.4341, 0.9594], ["B", 0.1844, 0.9646, 0.6142], ["N", 0.8288, 0.0656, 0.4088], ["Hf", 0.1566, 0.5372, 0.236], ["Hf", 0.9236, 0.7127, 0.2912], ["B", 0.2018, 0.1894, 0.4254], ["O", 0.3185, 0.5167, 0.3015], ["O", 0.9029, 0.4034, 0.4874], ["O", 0.8841, 0.2486, 0.3105], ["Hf", 0.3669, 0.6947, 0.0292], ["Hf", 0.5227, 0.1593, 0.1779], ["O", 0.7358, 0.7249, 0.5862], ["Hf", 0.5269, 0.4655, 0.9249], ["O", 0.5159, 0.3278, 0.219], ["N", 0.1659, 0.3666, 0.1448], ["O", 0.5104, 0.7797, 0.687], ["Hf", 0.6668, 0.6218, 0.4482], ["B", 0.911, 0.4762, 0.3803], ["O", 0.4907, 0.0379, 0.8069], ["O", 0.4426, 0.4765, 0.6393], ["B", 0.7929, 0.4859, 0.0366], ["O", 0.5794, 0.674, 0.2831], ["O", 0.4186, 0.0496, 0.0543], ["O", 0.6423, 0.793, 0.9286], ["Hf", 0.4831, 0.8282, 0.3281], ["B", 0.8039, 0.0172, 0.7378], ["Hf", 0.0278, 0.0101, 0.3162], ["B", 0.9361, 0.6758, 0.6959], ["B", 0.7951, 0.3966, 0.553], ["Hf", 0.4425, 0.1938, 0.8955], ["O", 0.2515, 0.6734, 0.6286], ["O", 0.6954, 0.4169, 0.0057], ["O", 0.7975, 0.0823, 0.8423], ["O", 0.2991, 0.1448, 0.4773], ["B", 0.1403, 0.8649, 0.9938], ["O", 0.5841, 0.5878, 0.8011], ["N", 0.8307, 0.5757, 0.3696], ["Hf", 0.2219, 0.0715, 0.0959], ["O", 0.7776, 0.7817, 0.2044], ["N", 0.5835, 0.3142, 0.812], ["O", 0.1998, 0.3999, 0.7697], ["O", 0.6827, 0.8535, 0.4084], ["B", 0.2316, 0.2868, 0.2267], ["O", 0.231, 0.5835, 0.0757], ["O", 0.3194, 0.7776, 0.267], ["O", 0.8768, 0.0487, 0.6404], ["O", 0.022, 0.6682, 0.1474], ["Hf", 0.1059, 0.716, 0.5406], ["O", 0.9973, 0.4445, 0.2977], ["O", 0.3166, 0.203, 0.1889], ["Hf", 0.4855, 0.4942, 0.2588], ["O", 0.0749, 0.3032, 0.9164], ["O", 0.8608, 0.6626, 0.7927], ["O", 0.4957, 0.8178, 0.1164], ["O", 0.7867, 0.6093, 0.0236], ["O", 0.7175, 0.4834, 0.5839], ["N", 0.2143, 0.0443, 0.693]]}, "structure_after_r2scan": {"lattice_angstrom": [[10.96, 0.078, -0.004], [0.078, 11.367, 0.283], [-0.004, 0.283, 10.899]], "sites_fractional": [["O", 0.494, 0.7212, 0.506], ["O", 0.8899, 0.8427, 0.9511], ["O", 0.0744, 0.1429, 0.1805], ["O", 0.0854, 0.1351, 0.4433], ["O", 0.9588, 0.7925, 0.6462], ["B", 0.2476, 0.8519, 0.2249], ["O", 0.5685, 0.4665, 0.4345], ["O", 0.1254, 0.772, 0.9277], ["O", 0.8684, 0.1927, 0.0387], ["Hf", 0.73, 0.9592, 0.2574], ["N", 0.957, 0.8423, 0.4056], ["B", 0.4888, 0.8196, 0.5786], ["O", 0.9089, 0.9749, 0.1864], ["O", 0.7388, 0.9181, 0.7165], ["Hf", 0.8695, 0.002, 0.0079], ["O", 0.0913, 0.6414, 0.3762], ["B", 0.797, 0.1558, 0.3263], ["Hf", 0.9756, 0.2952, 0.1549], ["Hf", 0.6432, 0.7006, 0.1068], ["Hf", 0.1836, 0.2206, 0.7677], ["Hf", 0.9246, 0.1953, 0.5267], ["O", 0.699, 0.1487, 0.2507], ["O", 0.6959, 0.98, 0.0659], ["Hf", 0.409, 0.0865, 0.6173], ["O", 0.5331, 0.1939, 0.5552], ["O", 0.0299, 0.2611, 0.6575], ["O", 0.1998, 0.2859, 0.347], ["O", 0.588, 0.2008, 0.018], ["O", 0.76, 0.2765, 0.579], ["O", 0.3869, 0.8273, 0.9111], ["O", 0.9985, 0.593, 0.6401], ["Hf", 0.3991, 0.6289, 0.6988], ["O", 0.382, 0.3615, 0.9568], ["O", 0.5369, 0.9902, 0.2731], ["N", 0.5116, 0.5708, 0.08], ["O", 0.1526, 0.9054, 0.5319], ["Hf", 0.8213, 0.8899, 0.53], ["Hf", 0.9701, 0.6835, 0.9644], ["Hf", 0.6857, 0.7372, 0.7726], ["O", 0.9008, 0.435, 0.0659], ["Hf", 0.7466, 0.2631, 0.9034], ["O", 0.85, 0.367, 0.8024], ["O", 0.4558, 0.9244, 0.5244], ["O", 0.3634, 0.2332, 0.7177], ["O", 0.3577, 0.5802, 0.8747], ["Hf", 0.5151, 0.9311, 0.9605], ["O", 0.101, 0.9684, 0.0029], ["Hf", 0.5609, 0.3508, 0.6174], ["Hf", 0.0114, 0.4284, 0.7585], ["O", 0.2577, 0.159, 0.9268], ["O", 0.2348, 0.8182, 0.1008], ["N", 0.1951, 0.9582, 0.2532], ["O", 0.0572, 0.5436, 0.8888], ["Hf", 0.2079, 0.4364, 0.9516], ["B", 0.1796, 0.9753, 0.6163], ["N", 0.8324, 0.0557, 0.4066], ["Hf", 0.1513, 0.5316, 0.2356], ["Hf", 0.9222, 0.7105, 0.289], ["B", 0.2036, 0.1846, 0.4225], ["O", 0.3163, 0.5125, 0.3044], ["O", 0.9044, 0.4013, 0.4953], ["O", 0.878, 0.2472, 0.3198], ["Hf", 0.3623, 0.6893, 0.0247], ["Hf", 0.5179, 0.1627, 0.1839], ["O", 0.7375, 0.7241, 0.592], ["Hf", 0.5278, 0.4668, 0.9183], ["O", 0.5149, 0.3265, 0.2317], ["N", 0.1619, 0.3661, 0.1398], ["O", 0.5089, 0.7928, 0.6999], ["Hf", 0.6679, 0.6131, 0.4644], ["B", 0.9089, 0.4752, 0.3846], ["O", 0.4933, 0.0445, 0.8085], ["O", 0.4376, 0.4782, 0.6412], ["B", 0.7952, 0.4853, 0.0309], ["O", 0.5788, 0.662, 0.2959], ["O", 0.4178, 0.052, 0.0581], ["O", 0.6365, 0.7911, 0.9387], ["Hf", 0.4885, 0.8267, 0.333], ["B", 0.8026, 0.0191, 0.7351], ["Hf", 0.0332, 0.0022, 0.3225], ["B", 0.9324, 0.6809, 0.6928], ["B", 0.7945, 0.3907, 0.5616], ["Hf", 0.445, 0.1998, 0.8907], ["O", 0.2493, 0.6869, 0.6189], ["O", 0.6984, 0.4182, 0.9979], ["O", 0.796, 0.0855, 0.8368], ["O", 0.3049, 0.1368, 0.4691], ["B", 0.1481, 0.8575, 0.0036], ["O", 0.5867, 0.5929, 0.7959], ["N", 0.8284, 0.575, 0.3728], ["Hf", 0.2229, 0.0769, 0.0952], ["O", 0.7725, 0.783, 0.2043], ["N", 0.584, 0.3175, 0.8065], ["O", 0.1994, 0.4052, 0.7549], ["O", 0.6817, 0.8537, 0.4073], ["B", 0.2308, 0.288, 0.2235], ["O", 0.2282, 0.5765, 0.0712], ["O", 0.318, 0.78, 0.3002], ["O", 0.8811, 0.047, 0.6383], ["O", 0.0174, 0.6612, 0.144], ["Hf", 0.0996, 0.7293, 0.5298], ["O", 0.9923, 0.4421, 0.2991], ["O", 0.3171, 0.2056, 0.187], ["Hf", 0.4859, 0.4883, 0.2687], ["O", 0.0757, 0.3099, 0.9072], ["O", 0.8613, 0.662, 0.7954], ["O", 0.4947, 0.8116, 0.1294], ["O", 0.7862, 0.6067, 0.0273], ["O", 0.7215, 0.4779, 0.5978], ["N", 0.2181, 0.05, 0.6938]]}, "run_times": ["r²SCAN and HSE06 on the channel's crystal in our DFT code (4 atoms): 11 s on 16 vCPUs (Intel Xeon).", "melt, quench and vibrations of the glass with PET-MAD, 6 runs (110 atoms): 1,158 to 2,225 s each on 4 vCPUs (AMD EPYC, Intel Xeon).", "r²SCAN relaxation of the glass in our DFT code, 6 runs (110 atoms): 190 to 702 s each on 16 vCPUs (AMD EPYC, Intel Xeon).", "levels of the glass in our DFT code, once with HSE06 and twice with dielectric-dependent PBE0, 6 runs (110 atoms): 440 to 835 s each on 16 vCPUs (AMD EPYC, Intel Xeon).", "melt and quench of the insulator on the channel with PET-MAD, 10 runs (287 atoms): 635 to 1,714 s each on 16 vCPUs (AMD EPYC, Intel Xeon).", "r²SCAN relaxation of the stack in our DFT code, 10 runs (377 atoms): 452 to 825 s each on 16 vCPUs (AMD EPYC, Intel Xeon)."]}